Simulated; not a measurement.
{"formula": "NaScGe2O6", "space_group": "C2/c", "property": "dielectric response", "method": {"name": "r²SCAN perturbation theory, at 0 K", "program": "dft", "known_error": "In our tests against measurements, in r²SCAN, electronic permittivities under 5, in transition metals' compounds, were typically 10% off (4 crystals), and static ones under 20 were 4% off (85, mostly measured at room temperature)."}, "notes": ["The indices and the reflectance, at normal incidence, hold well below the gap and above the vibrations, and the polarisability is by Clausius and Mossotti's relation. A single permittivity is a mean over directions, and the single index and the reflectance follow from the mean electronic permittivity. The principal indices are listed lowest first, and the birefringence is their spread.", "Tensors have x along a and y in the plane of a and b, and a Born tensor is that of the atom at its site's listed position, with a row for each direction of the field. An element's sites are numbered in the structure's order.", "The listed frequencies are harmonic, at Γ and transverse, with each degenerate set given once. Stability away from Γ wasn't calculated.", "The remaining notes are on the crystal's structure and ground state.", "The gap in r²SCAN is typically 20 to 30% too narrow, by our tests."], "structure": {"cell": {"a": 10.213, "b": 9.132, "c": 5.583, "beta": 107.47}, "sites": [["Na", "4e", 0, 0.1977, 0.25], ["Sc", "4e", 0, 0.599, 0.25], ["Ge", "8f", 0.2107, 0.0917, 0.7586], ["O", "8f", 0.1104, 0.4185, 0.1379], ["O", "8f", 0.1397, 0.0088, 0.9773], ["O", "8f", 0.1408, 0.2635, 0.6882]], "relaxed_in": "r²SCAN", "starting_structure": "a measured one from the Crystallography Open Database"}, "values": {"static_permittivity": 9.34, "electronic_permittivity": 3.26, "ionic_permittivity": 6.08, "refractive_index": 1.81, "principal_refractive_indices": [1.79, 1.806, 1.822], "birefringence": 0.031, "reflectance_below_the_gap": 0.083, "electronic_polarisability_Å3_per_formula_unit": 12.7, "static_permittivity_tensor": [[9.67, 0, -0.5], [0, 8.92, 0], [-0.5, 0, 9.44]], "electronic_permittivity_tensor": [[3.31, 0, 0.03], [0, 3.26, 0], [0.03, 0, 3.22]], "born_charges_e": [{"site": "Na", "mean": 1.12, "tensor": [[1.12, 0, -0.01], [0, 1.12, 0], [0.02, 0, 1.13]]}, {"site": "Sc", "mean": 3.86, "tensor": [[4.17, 0, 0.03], [0, 3.84, 0], [0.01, 0, 3.55]]}, {"site": "Ge", "mean": 3.47, "tensor": [[3.3, -0.63, 0], [-0.16, 3.46, -0.08], [0.02, -0.01, 3.64]]}, {"site": "O1", "mean": -2.08, "tensor": [[-2.36, 0.5, -0.4], [0.36, -1.71, -0.34], [-0.3, -0.2, -2.18]]}, {"site": "O2", "mean": -1.86, "tensor": [[-1.48, -0.28, 0.34], [-0.22, -1.67, 0.72], [0.28, 0.78, -2.43]]}, {"site": "O3", "mean": -2.01, "tensor": [[-2.1, 1.01, 0.05], [1.0, -2.57, 0], [-0.02, 0.07, -1.37]]}], "infrared_active_frequencies_cm-1": [88, 135, 155, 178, 184, 204, 213, 214, 226, 258, 263, 292, 329, 345, 366, 383, 392, 441, 475, 497, 500, 725, 738, 790, 830, 844, 906], "permittivity_that_each_adds": [0.16, 0.16, 0.18, 0.33, 0.35, 0.79, 0.07, 0.01, 0.13, 0.02, 0.0, 0.53, 0.65, 0.33, 0.03, 0.8, 0.27, 0.26, 0.12, 0.04, 0.07, 0.33, 0.0, 0.2, 0.22, 0.02, 0.0], "other_optical_frequencies_cm-1": [83, 86, 112, 113, 139, 153, 182, 185, 211, 219, 230, 253, 278, 280, 303, 303, 335, 392, 409, 420, 444, 450, 508, 534, 747, 776, 795, 796, 876, 911], "highest_polar_longitudinal_frequency_cm-1": 936}, "ground_state": {"method": "r²SCAN", "program": "dft", "energy_above_hull_meV_per_atom": 0, "magnetic_order": "none"}, "notes_on_the_results": {"notes": ["Of the 6.08 that the ions add to the mean permittivity, 0.80 comes from the vibration at 383 cm⁻¹ (kinetic energy 62% O and 29% Sc), 0.79 from that at 204 cm⁻¹ (48% Ge, 34% O and 13% Na) and 0.65 from that at 329 cm⁻¹ (86% O). The lowest vibration that adds 0.1 or more is at 88 cm⁻¹ (51% O and 32% Na), and adds 0.16. The polar vibrations' mean frequency, weighted by what each adds and taken over inverse squares, is 238 cm⁻¹.", "The lowest optical vibration's kinetic energy is 58% O and 39% Ge, and the highest one's 97% O.", "The structure's symmetry forbids piezoelectricity."]}, "run_times": {"this_property": ["r²SCAN DFPT Γ-point phonons, permittivity and Born charges with their ground state (20 atoms, 36 k-points, further k-points of its own for the field's response): 30 s on 16 vCPUs (AMD EPYC)."]}}